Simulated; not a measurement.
{"formula": "La6RuAg2", "space_group": "P2_1/c", "property": "magnetic ground state among collinear orders", "method": {"name": "r²SCAN", "program": "dft", "known_error": "On metals with no moment on V to Ni or in an f shell in our tests, it told rightly whether a magnet has a net moment or is an antiferromagnet in 4 of 7, gave moments to 7 of 18 that have no magnetic order, and made weak magnets' moments several times too large. Its competing phases and elements may have used any of our builds. Put on one zero, their energies agreed within 0.13 meV per atom in nine of ten, but about one magnetic run in fifty ended in another state."}, "notes": ["The moments are spins alone, and a site's is that within a sphere whose radius is about 0.4 of its atom's shortest bond.", "A label such as La1 counts that element's sites, in the structure's order.", "The polarisation is averaged over about 0.1 eV."], "caution": "Some of these results are doubtful; see the notes after them.", "structure": {"cell": {"a": 6.578, "b": 9.56, "c": 10.788, "beta": 124.56}, "sites": [["La", "4e", 0.0525, 0.2001, 0.4667], ["La", "4e", 0.3664, 0.6647, 0.4633], ["La", "4e", 0.387, 0.0249, 0.28], ["Ru", "2a", 0, 0, 0], ["Ag", "4e", 0.0923, 0.0909, 0.7462]], "relaxed_in": "r²SCAN", "starting_structure": "a calculated one from the Alexandria database"}, "values": {"magnetic_order": "ferromagnetic", "kind_of_order_is_decided_in_this_method": false, "net_moment_μB_per_formula_unit": 0.73, "magnetisation_T": 0.03, "site_moments_μB": {"La1": 0.05, "La3": 0.04}, "spin_polarisation_at_fermi_level_percent": 3, "list_of_orders": [{"order": "parallel spins", "energy_meV_per_magnetic_atom": 0}, {"order": "no moments", "energy_meV_per_magnetic_atom": 2.3}]}, "ground_state": {"method": "r²SCAN", "program": "dft", "energy_above_hull_meV_per_atom": 42}, "notes_on_the_results": {"notes": ["By their coarse meshes of k-points, the list's energies can be several meV off.", "The magnetic order is undecided, since the lowest states are too close to rank with confidence. One of them has no moments, and the values are for another. DFT often gives a metal weak moments that the real one lacks, so this one's may not be real.", "No state is clearly lower than this one, of those found from 11 collinear starts. The list's distances and energies, per magnetic atom, are from rougher runs with fewer k-points, on the structure relaxed from parallel spins. With the full k-points, and relaxed only where that promised a gain, the best other state lies 3.0 meV per magnetic atom higher. Most of the moment lies outside the spheres of the atoms that count as magnetic, so these energies aren't couplings between those atoms' spins. One rougher run, whose opposed spins are slight within the atomic spheres, ended 1.6 meV per magnetic atom below parallel spins, and isn't counted among the other states. The atoms that count as magnetic here are 2/3 of the La."]}}